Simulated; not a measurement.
{"formula": "TaCo2", "space_group": "Fd-3m", "property": "relaxed structure and formation energy", "method": {"name": "r²SCAN", "program": "dft", "known_error": "On magnetic metals in our tests, it missed measured formation enthalpies by 0.08 eV per atom and volumes by 2% on average."}, "notes": ["A learned potential took the relaxation's first steps, and DFT finished it. No distortion of lower symmetry was looked for, except any that an order of spins or orbitals brings, so the crystal may be unstable against one.", "The values with spin–orbit coupling rest on a further run, with no atom moved and the spins started along c. All the others leave it out.", "The hull is built from a list of measured and predicted phases of these elements, in the same method. Most of those were relaxed by a learned potential and then loosely by DFT, which in a few left the potential's cell as it was.", "In our tests the cohesive energies of 22 transition metals missed by 0.4 eV per atom on average, and a compound carries its elements' errors in proportion.", "The states at the Fermi level are averaged over about 0.1 eV.", "The formation energy is relative to bcc Ta and ferromagnetic fcc Co (lower in r²SCAN than its usual form).", "A real form can lie above another if it is made at high pressure or temperature. DFT can also misrank two forms, as r²SCAN puts rutile above anatase, and hcp Co above bcc.", "r²SCAN puts the magnetic metals Cr, Fe and Co too low in energy beside many of their compounds, so one that has been made can seem unstable, most of all where that element is among its competing phases. In our tests, the formation energies of CoSb, Co₂P, Zr₂Co, HfCo₂, FeGe, FeSi and Cr₃Si lay about 0.1 to 0.2 eV per atom above measured ones, but those of Pt's alloys with Cr or Fe (CrPt₃, FePt, FePt₃ and Fe₃Pt) lay about as far below.", "r²SCAN can give a metal moments that are too large, or that the real one lacks, and can choose the wrong order."], "values": {"formation_energy_eV_per_atom": -0.104, "energy_above_hull_meV_per_atom": 34, "cohesive_energy_eV_per_atom": 5.91, "band_gap_eV": 0.0, "states_at_fermi_level_per_eV_per_atom": 0.68, "unenhanced_sommerfeld_coefficient_mJ_per_K2_per_mol_of_atoms": 1.61, "density_g_per_cm3": 12.89, "volume_Å3_per_atom": 12.83, "magnetic_order": "ferromagnetic", "kind_of_order_is_decided_in_this_method": true, "net_moment_μB_per_formula_unit": 3.13, "formation_energy_with_spin_orbit_eV_per_atom": -0.107, "band_gap_with_spin_orbit_eV": 0.0, "states_at_fermi_level_with_spin_orbit_per_eV_per_atom": 0.75, "dimensions_of_bonding": 3, "is_polar": false, "nearest_neighbours_Å": {"Co–Co": 2.39, "Ta–Co": 2.8}, "neighbours": {"Ta": "12 Co at 2.80 Å and 4 Ta at 2.92 Å", "Co": "6 Co at 2.39 Å and 6 Ta at 2.80 Å [icosahedron]"}, "lowest_mixture_of_other_formulas": [{"formula": "TaCo", "space_group": "Pm-3m", "share_of_atoms": 0.667, "formation_energy_eV_per_atom": -0.207, "structure_is_from": "the Materials Project"}, {"formula": "Co", "share_of_atoms": 0.333}], "energy_above_that_mixture_meV_per_atom": 34}, "measured": ["Measured at an unlisted temperature: a = 6.710 Å (Dopovidi Akademii Nauk Ukrains'koi RSR, Seriya A: Fiziko-Tekhnichni ta Matematichni Nauki, page 852, 1971; COD 1525074). The relaxed volume is 2.0% larger.", "Measured on Co2Ta (α, MgZn2 type, P63/mmc): density 12.73 g/cm³ (X-ray density, X-ray diffraction).", "Measured: volume 12.59 Å³/atom (diffraction)."], "structure": {"origin_choice": 2, "cell": {"a": 6.754}, "sites": [["Ta", "8a", 0.125, 0.125, 0.125], ["Co", "16d", 0.5, 0.5, 0.5]], "relaxed_in": "r²SCAN", "before_relaxation": {"source": "a measured one from the Crystallography Open Database", "space_group": "Fd-3m", "origin_choice": 2, "cell": {"a": 6.71}, "sites": [["Ta", "8a", 0.125, 0.125, 0.125], ["Co", "16d", 0.5, 0.5, 0.5]]}}, "notes_on_the_results": {"notes": ["Another structure of this formula, one built by analogy in space group I4/mmm, lies 12 meV per atom below the crystal. That structure has a formation energy of −0.116 eV per atom and 13.3 Å³ per atom, and is listed with 3 atoms in its primitive cell. On its own mesh of k-points, that structure's gap is zero in r²SCAN (a full calculation may find another magnetic order).", "The relaxed crystal is itself among the listed phases, one from the Materials Project, and the Materials Project or the COD lists a sample in its space group."]}, "run_times": {"relaxation_and_ground_state": ["r²SCAN single point, 9 runs: from 2 s (6 atoms, 8×8×8 k-mesh, light settings) to 52 s (6 atoms, 1,152 k-points, spin-polarised) on 4 vCPUs (AMD EPYC), summing to 3.3 min.", "r²SCAN single point (12 atoms, 784 k-points, spin-polarised): 28 s on 16 vCPUs (AMD EPYC).", "r²SCAN relaxation (6 atoms, 8×8×8 k-mesh, spin-polarised, 4 steps): 35 s on 4 vCPUs (AMD EPYC).", "r²SCAN relaxation, 2 runs (spin-polarised): 33 s (6 atoms, 8×8×8 k-mesh, 6 steps) and 2.3 min (12 atoms, 256 k-points, 9 steps) on 16 vCPUs (AMD EPYC).", "r²SCAN single point with band energies (6 atoms, 11×11×11 k-mesh, bands at 108 k-points, spin-polarised): 23 s on 4 vCPUs (AMD EPYC).", "r²SCAN single point with density of states (6 atoms, 6×6×6 k-mesh, 12×12×12 k-mesh for the density of states, spin-polarised): 14 s on 4 vCPUs (AMD EPYC).", "r²SCAN+SOC single point with density of states (6 atoms, 6×6×6 k-mesh, 12×12×12 k-mesh for the density of states): 92 s on 4 vCPUs (AMD EPYC 9R45).", "Together these used 78 vCPU-minutes."]}}